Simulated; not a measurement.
{"formula": "Ti2Pd3Pt3", "space_group": "P6_3/mmc", "property": "orbital make-up of the electronic states", "method": {"name": "r²SCAN, with Löwdin's projections of the states", "program": "our DFT code", "known_error": "In our tests on 61 crystals, our DFT code and VASP agreed within 0.05 eV on a centre and 1 point on a share nine times in ten, but another choice of orbitals often changes a share by 10 to 60% of itself, and typically moves a centre by 0.1 eV, or by 0.3 for an early metal's d and 0.7 for a metal's p."}, "notes": ["Our DFT code projects the states on free atoms' orbitals, made orthogonal by Löwdin's method, and our own script averages over energy, so counts and shares are approximate.", "A shell's centre is the mean energy of the middle 80% of its filled states, over all its element's atoms, and its marks are the means around their 10% and 90% points. Its count includes its share of the bonds, so a formally empty shell has one too.", "Energies are from the Fermi level, and states are counted down to −12 eV, or −17 for Ti 3d. A shell may have gaps between its marks, so its centre is a mean and needn't be a level. Weight in a distant band can pull a mark far out, and the centre too.", "Densities of states are of both spins, and are converged to about 5%, except beside narrow peaks and in dips. Those at the Fermi level are averaged over about 0.1 eV, so beside a steep edge they take in its tail.", "The rest of the states lies in shells that aren't named, such as most elements' outer s, or in no orbital, as between the atoms. Most metals' empty p shells aren't projected on, so their neighbours' counts and shares take in part of that weight.", "These states are calculated without spin–orbit coupling, which would split Pt 5d."], "structure": {"cell": {"a": 5.524, "c": 9.019}, "sites": [["Ti", "2a", 0, 0, 0], ["Ti", "2c", "1/3", "2/3", 0.25], ["Pd", "6g", 0.5, 0, 0], ["Pt", "6h", 0.8331, 0.6662, 0.25]], "relaxed_in": "r²SCAN", "starting_structure": "a calculated one, made by putting other elements into a structure from the Materials Project or the Crystallography Open Database and relaxing it with the learned potential PET-OMat"}, "values": {"filled_shells": {"Ti 3d": {"electrons_per_atom": 2.7, "centre_eV": -2.91, "lower_mark_eV": -5.7, "upper_mark_eV": -0.9}, "Pd 4d": {"electrons_per_atom": 9.3, "centre_eV": -3.38, "lower_mark_eV": -5.5, "upper_mark_eV": -1.3}, "Pt 5d": {"electrons_per_atom": 8.9, "centre_eV": -3.81, "lower_mark_eV": -5.9, "upper_mark_eV": -1.3}}, "states_at_the_fermi_level_per_eV_per_atom": 0.23, "mean_states_per_eV_per_atom_in_ranges_from_the_fermi_level": {"−1.5 to 0 eV": 0.75, "−0.3 to 0 eV": 0.27, "0 to 0.3 eV": 0.23, "0 to 1.5 eV": 1.13}, "shares_at_the_fermi_level_percent": {"Ti 3d": 29, "Pt 5d": 25, "Pd 4d": 22, "the rest": 24}, "states_at_the_fermi_level_per_eV_per_atom_of_its_element": {"Ti 3d": 0.27, "Pd 4d": 0.14, "Pt 5d": 0.16}}, "ground_state": {"method": "r²SCAN", "program": "our DFT code", "energy_above_hull_meV_per_atom": 0, "magnetic_order": "none"}, "notes_on_the_results": {"notes": ["Within 1.5 eV of the Fermi level the density of states, per eV and atom and averaged over about 0.1 eV, is highest (1.89) at +1.20 eV. Within 1.5 eV of the Fermi level it is lowest (0.22) at +0.10 eV."]}, "run_times": {"this_property": ["Our DFT code, r²SCAN single point with density of states (16 atoms, 256 k-points, 1,568-point k-mesh for the density of states): 35 s on 16 vCPUs (AMD EPYC)."]}}